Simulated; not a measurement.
{"formula": "Cs2KMn2Br7", "space_group": "I4/mmm", "property": "effective masses", "method": {"name": "r²SCAN+U+rVV10 without spin–orbit coupling or phonons, as the bare bands' conductivity masses, averaged over each edge's carriers at 300 K", "program": "The DFT code and BoltzTraP2 26.3.1"}, "notes": ["A carrier's mass is the harmonic mean over directions.", "The distance to the next band is the least at one k-point, among the states within 0.1 eV of the edge.", "The moments are held in their order, which a real crystal may have lost at 300 K. Another order, even of nearly the same energy, can halve or double a heavy mass.", "These masses can depend strongly on the U, and with the same U two codes differed by a quarter in one of our tests. Real carriers in such a crystal may hop as small polarons, which are left out.", "The remaining notes are on the crystal's structure and ground state.", "In our tests on five chlorides and bromides, the gap in r²SCAN with a U was up to 1.5 eV too narrow.", "r²SCAN+U+rVV10 can choose the wrong magnetic order, or give one to a crystal that really has none."], "caution": "Some of these results are doubtful; see the notes after them.", "structure": {"cell": {"a": 5.341, "c": 27.936}, "sites": [["Cs", "4e", 0, 0, 0.1804], ["K", "2a", 0, 0, 0], ["Mn", "4e", 0, 0, 0.4038], ["Br", "2b", 0, 0, 0.5], ["Br", "4e", 0, 0, 0.3091], ["Br", "8g", 0, 0.5, 0.0904]], "relaxed_in": "r²SCAN+U+rVV10 (U = 1.7 eV on Mn)", "starting_structure": "a calculated one from the Alexandria database"}, "values": {"electron_mass_mₑ": 0.43, "electron_masses_by_direction_mₑ": {"in the ab plane": 0.33, "along c": 1.1}, "electron_density_of_states_mass_mₑ": 0.45, "effective_density_of_conduction_states_at_300_K_per_cm3": 7.6e+18, "distance_to_the_next_conduction_band_of_its_spin_eV": 0.12, "hole_mass_mₑ": 4.8, "hole_masses_by_direction_mₑ": {"in the ab plane": 4.8, "along c": 4.8}, "hole_density_of_states_mass_mₑ": 6.9, "effective_density_of_valence_states_at_300_K_per_cm3": 4.5e+20, "distance_to_the_next_valence_band_of_its_spin_eV": 0.0}, "ground_state": {"method": "r²SCAN+U+rVV10", "program": "dft", "energy_above_hull_meV_per_atom": 43, "magnetic_order": "antiferromagnetic"}, "notes_on_the_results": {"notes": ["The magnetic cell is twice as large as the crystal's primitive cell. That folds the bands, so the next band can be the same one, brought from another wavevector."], "on_the_method": {"known_error": "We have no test on magnets or on bands as narrow as its holes', whose masses depend strongly on the functional and the U, and whose real carriers often hop as small polarons."}}, "run_times": {"this_property": ["r²SCAN+U+rVV10 single point with band energies, 7 runs (24 atoms, 48 k-points, spin-polarised): from 27 s (bands at 1 k-point) to 4.9 min (bands at 320 k-points) on 16 vCPUs, summing to 12 min.", "BoltzTraP2, band interpolation and Boltzmann transport (24 atoms, 22 bands, 474 irreducible k-points): 7 s on 4 vCPUs (AMD EPYC).", "Together these used 3.2 vCPU-hours."]}}